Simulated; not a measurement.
{"formula": "Np2Pt2In", "space_group": "P4/mbm", "property": "dilute substitutional solute", "of": {"solute": "Ir"}, "method": {"name": "r²SCAN supercell, relaxed in a fixed cell and corrected for its strain", "program": "dft", "known_error": "In pure non-magnetic metals, plain r²SCAN missed 22 measured heats of solution by 0.13 eV on average and up to 0.5, 32 changes of volume by 0.6 Å³ and up to 3.8, with transition metals' the worst, and 18 bindings with a vacancy by 0.07 eV and up to 0.2, and all three heats at saturation were 0.3 to 0.7 eV too high; no compound was checked; no magnet was checked in this functional."}, "notes": ["One atom of Ir took the place of one of Pt in an antiferromagnetic supercell of 60 atoms that repeats every 11.0 Å, and the atoms were relaxed in the fixed cell.", "The values leave out spin–orbit coupling.", "The remaining notes are on the crystal's structure and ground state.", "A partly filled 5f shell has several states in r²SCAN, and a calculation can end in one that is up to 0.1 eV per atom above the lowest, with another gap and another ranking of the magnetic orders. In our tests, r²SCAN's volumes for metals with moments on uranium, plutonium or americium ran from 6% too small to 15% too large.", "The ground state's moments on neptunium are the spins alone, without the orbital moments that spin–orbit coupling brings. The real moments on neptunium, and their order, may be quite different, and in many such metals they vanish.", "DFT can miss strong correlation in the 5f bands of neptunium, so the real states at the Fermi level may be quite different.", "r²SCAN can give a metal moments that are too large, or that the real one lacks, and can choose the wrong order."], "caution": "The crystal's structure or ground state is in some doubt; see the notes after the results.", "structure": {"cell": {"a": 7.764, "c": 3.811}, "sites": [["Np", "4g", 0.1699, 0.6699, 0], ["Pt", "4h", 0.3676, 0.8676, 0.5], ["In", "2b", 0, 0, 0.5]], "relaxed_in": "r²SCAN", "starting_structure": "a calculated one from the Materials Project"}, "values": {"heat_of_solution_from_its_element_eV": null, "heat_of_solution_at_saturation_eV": null, "change_of_volume_Å3_per_solute_atom": null}, "ground_state": {"method": "r²SCAN", "program": "dft", "energy_above_hull_meV_per_atom": 7, "magnetic_order": "antiferromagnetic"}, "notes_on_the_results": {"notes": ["With the Ir on Np, which might be the cheapest site, the cell gave no energy. The calculation didn't finish. With the Ir on In, which might be the cheapest site, the cell gave no energy. The calculation didn't finish. So the numbers below are only as calculated, and none counts as a value.", "Its heat of solution on Pt is −1.32 eV, counted from fcc Ir (space group Fm-3m), so dissolving it gives off heat. That is for the growth of the host that favours the solute most, with a chemical potential, counted from the element at 0 K, of −2.05 eV for Pt, in equilibrium with solid NpPtIn (structure by analogy) and solid NpIn (structure by analogy). At saturation the heat on Pt is 0.09 eV, with chemical potentials, counted from the elements at 0 K, of −0.66 eV for Ir and −1.30 eV for Pt, in equilibrium with solid NpPt and solid NpIr (structure by analogy). That heat depends on how stable solid NpIr really is, for which only a predicted structure was used. The higher the heat at saturation, the less dissolves.", "Relaxing moves the nearest atoms: 6 Np by 0.05 Å inwards; 1 Pt by 0.01 Å outwards; 2 In by 0.02 Å inwards. The Ir ends 0.05 Å off the site, and as nearest neighbours has 6 Np at 2.81 to 3.03 Å, 2 In at 2.93 to 3.06 Å and 1 Pt at 2.96 Å. By the cell's stress and the host's bulk modulus, each atom of Ir would shrink the crystal by 3.4 Å³, or 15% of a mean atom's volume. The Ir has next to no moment.", "No site between the atoms was calculated. The cell that gave an energy was relaxed again after the Ir had been pushed 0.3 Å off its place, so that no symmetry could hold it. That relaxation didn't finish for the lone Ir on Pt. A lower form may still have been missed. Zero-point motion and the entropy of vibrations are left out.", "The remaining notes are on the crystal's structure and ground state.", "In its magnetic order, a distortion shifts atoms by up to 0.07 Å, which is averaged out in the structure that is given."]}, "run_times": {"this_property": ["Choice of a supercell: 4 s on 16 vCPUs (AMD EPYC).", "r²SCAN single point, 3 runs (20 atoms, 324 k-points, spin-polarised): 3.1 to 7.0 min each on 16 vCPUs, summing to 14 min.", "r²SCAN single point, 3 runs (60 atoms, spin-polarised): from 2.1 h (3×3×3 k-mesh) to 5.3 h (108 k-points) on 32 vCPUs (Intel Xeon), summing to 9.8 h.", "r²SCAN relaxation in a fixed cell, unfinished, 2 runs (60 atoms, 3×3×3 k-mesh, spin-polarised): 5.0 to 13 h each on 16 vCPUs (Intel Xeon).", "r²SCAN relaxation in a fixed cell, unfinished (60 atoms, 3×3×3 k-mesh, spin-polarised): 5.0 h on 32 vCPUs (Intel Xeon).", "r²SCAN relaxation in a fixed cell, 2 runs (60 atoms, 3×3×3 k-mesh, spin-polarised, 4 steps): 1.7 to 3.4 h each on 16 vCPUs (Intel Xeon).", "r²SCAN single point, with its SCF unconverged, 2 runs (60 atoms, 3×3×3 k-mesh, spin-polarised): 36 to 50 min each on 16 vCPUs (AMD EPYC).", "r²SCAN single point, with its SCF unconverged (60 atoms, 108 k-points, spin-polarised): 4.6 h on 32 vCPUs (Intel Xeon).", "r²SCAN single point, out of memory (60 atoms, 108 k-points, spin-polarised): 8 s on 32 vCPUs (Intel Xeon).", "r²SCAN relaxation in a fixed cell, with its SCF unconverged, 3 runs (60 atoms, 3×3×3 k-mesh, spin-polarised): from 21 min to 3.6 h (3 steps) on 16 vCPUs, summing to 4.6 h.", "r²SCAN relaxation in a fixed cell, out of memory (60 atoms, 3×3×3 k-mesh, spin-polarised): 4 s on 32 vCPUs (Intel Xeon).", "Together these used 1083 vCPU-hours.", "Its runs, timed or not, include those on the perfect crystal, but not any shared ones behind its elements' energies and its competing phases."]}}